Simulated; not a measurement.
{"formula": "NbFeAs", "space_group": "F-43m", "property": "relaxed structure and formation energy", "method": {"name": "r²SCAN", "program": "dft", "known_error": "On compounds other than oxides and halides in our tests, it missed measured formation enthalpies by 0.06 eV per atom and volumes by 1.6% on average. Its competing phases and elements may have used any of our builds. Put on one zero, their energies agreed within 0.13 meV per atom in nine of ten, but about one magnetic run in fifty ended in another state."}, "notes": ["A learned potential took the relaxation's first steps, and DFT finished it. No distortion of lower symmetry was looked for, except any that an order of spins or orbitals brings, so the crystal may be unstable against one.", "The hull is built from a list of measured and predicted phases of these elements, in the same method. Most of those were relaxed by a learned potential and then loosely by DFT, which in a few left the potential's cell as it was.", "In our tests the cohesive energies of 22 transition metals missed by 0.4 eV per atom on average, and a compound carries its elements' errors in proportion.", "The formation energy is relative to bcc Nb, ferromagnetic bcc Fe and black As (not its usual form).", "r²SCAN puts the magnetic metals Cr, Fe and Co too low in energy beside many of their compounds, so one that has been made can seem unstable, most of all where that element is among its competing phases. In our tests, the formation energies of CoSb, Co₂P, Zr₂Co, HfCo₂, FeGe, FeSi and Cr₃Si lay about 0.1 to 0.2 eV per atom above measured ones, but those of Pt's alloys with Cr or Fe (CrPt₃, FePt, FePt₃ and Fe₃Pt) lay about as far below."], "structure": {"cell": {"a": 5.663}, "sites": [["Nb", "4a", 0, 0, 0], ["Fe", "4c", 0.25, 0.25, 0.25], ["As", "4b", 0.5, 0.5, 0.5]], "relaxed_in": "r²SCAN", "before_relaxation": {"source": "a calculated one from the Alexandria database", "space_group": "F-43m", "cell": {"a": 5.713}, "sites": [["Nb", "4a", 0, 0, 0], ["Fe", "4c", 0.25, 0.25, 0.25], ["As", "4b", 0.5, 0.5, 0.5]]}}, "values": {"formation_energy_eV_per_atom": -0.449, "energy_above_hull_meV_per_atom": 79, "cohesive_energy_eV_per_atom": 5.1, "band_gap_eV": 0.81, "gap_is_direct": false, "least_direct_gap_eV": 1.52, "density_g_per_cm3": 8.18, "volume_Å3_per_atom": 15.14, "magnetic_order": "none", "dimensions_of_bonding": 3, "is_polar": false, "nearest_neighbours_Å": {"Fe–As": 2.45, "Nb–Fe": 2.45}, "neighbours": {"Nb": "4 Fe at 2.45 Å and 6 As at 2.83 Å", "Fe": "4 Nb at 2.45 Å and 4 As at 2.45 Å [FeAs₄ tetrahedron]", "As": "4 Fe at 2.45 Å and 6 Nb at 2.83 Å"}, "lowest_mixture_of_other_formulas": [{"formula": "NbAs", "space_group": "I4_1md", "share_of_atoms": 0.667, "formation_energy_eV_per_atom": -0.792, "structure_is_from": "the Materials Project"}, {"formula": "Fe", "share_of_atoms": 0.333}], "energy_above_that_mixture_meV_per_atom": 79}, "notes_on_the_results": {"notes": ["Through its 6 As, Nb shares faces with 4 Fe, edges with 12 Nb, and corners with 6 Nb (Nb–As–Nb 180°) and 12 Fe. Through its 4 As, Fe shares faces with 4 Nb, and corners with 12 Nb and 12 Fe (Fe–As–Fe 109°).", "Another structure of this formula, one built by analogy with a form of NbNiAs, in space group Pnma, lies 56 meV per atom above the crystal.", "The relaxed crystal is itself among the listed phases, one built by analogy with a form of NbFeSb.", "No moments survive from a start with parallel spins.", "The band gap is indirect, from L to X. The least direct gap lies at X.", "At its size, the gap in r²SCAN is typically 20 to 40% too narrow, by our tests, and can be under half the real one."]}, "run_times": {"relaxation_and_ground_state": ["The learned potential PET-OMat, first guess at the structure, which DFT may not use (3 atoms): 8 s on 4 vCPUs (AMD EPYC).", "r²SCAN single point, 2 runs (3 atoms): 5 s (6×6×6 k-mesh, spin-polarised) and 5 s (9×9×9 k-mesh) on 4 vCPUs (AMD EPYC).", "r²SCAN relaxation (3 atoms, 7×7×7 k-mesh, 4 steps): 6 s on 4 vCPUs (AMD EPYC).", "r²SCAN single point with band energies, 2 runs (3 atoms, 8×8×8 k-mesh): 5 s (bands at 20 k-points) and 7 s (bands at 98 k-points) on 4 vCPUs (AMD EPYC).", "Together these used 2.4 vCPU-minutes."]}}